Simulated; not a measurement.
{"material": "amorphous SiO₂/largely crystalline HfO₂ with an oxide layer of 50% Gd and 50% P", "family": "dipole layers between amorphous silica and largely crystalline hafnia", "design": {"dopant": "P", "codopant": "Gd", "share": 50}, "added_cations_1e14_per_cm2": {"Gd": 3.63, "P": 3.63}, "method": "Learned potentials made this structure. NEP89 quenched the two films, and PET-MAD relaxed them, and then, with every mass set to 25 u, melted the middle of the stack at 5000 K, held it at 3200 K for 4.5 ps, cooled it to 1400 K in 9 ps and then to 100 K, and relaxed it. r²SCAN in VASP at 420 eV (PAW, Γ point, dipole correction) then relaxed it for up to 12 steps, towards 0.12 eV/Å. Atoms tagged 0 stayed where the potentials put them, and those tagged 2 moved as one body. A threshold shift is the vacuum step of a blank, which is the same stack with a layer of HfO₂, less this stack's. The learned potential is poor for open 4f shells, so it melted Y in place of Gd, and only the DFT relaxation tells the two apart. There Gd is trivalent, with its 4f electrons held in the core, so their levels are left out of the gap. In trials with P alone, no chain of bonds joined the silica to the hafnia in 3 of 16 cells. The shift of such a cell is that of two separate faces with the oxide between them, and not of a bonded gate stack. Our DFT code has no PAW file of Eu, Gd or Yb with 4f in the core, so VASP calculated these cells. The undoped ones are our DFT code's.", "check_against_measurements": "This method missed its check: for six elements, differences between mean shifts were 0.32 V off, where 0.25 was allowed and predicting no change gives 0.44. That supports a large change's direction, and not its size. The other quantities are unchecked. Measured with Gd alone, in other stacks: about −0.35 V from a cap of unknown dose, though +0.11 V without the gate's silicon overlayer (Caraveo-Frescas et al., Applied Physics Letters, 2012). No measured shift was compared for P.", "limits": "There is no silicon channel, gate metal or fixed charge, and the layer was put at the interface by hand. The potentials have no explicit long-range electrostatics. PET-MAD's energies favour large dipoles more than r²SCAN's do, so it probably exaggerates differences between layers. The slab's free faces can set its gap. The melt's height is fixed by an assumed volume for each oxide, which the added thickness mostly repeats.", "note": "This is one small glass. Its step scatters from glass to glass by 0.6 to 1.2 V, depending on the layer, so only the mean of many is a prediction. A state's shares are of its weight inside VASP's PAW spheres, and another division would give other shares.", "zero_of_the_shifts": "The blank only adds HfO₂ to HfO₂, which should shift nothing, yet its vacuum step lies 0.26 ± 0.05 V from that of the stack with no layer, for an unknown cause. So the zero of these shifts is unsure by about that much, and those from the blank were mostly more negative than the measured ones.", "threshold_shift_of_all_cells_V": {"mean": -0.364, "standard_error": 0.089, "cells": 127, "mean_from_the_stack_with_no_layer": -0.092}, "r2SCAN": {"vacuum_step_hafnia_less_silica_eV": -0.13, "slab_gap_eV": 3.949, "highest_filled_state_shares": {"O": 0.88, "Si": 0.0, "Hf": 0.08, "Gd": 0.03, "P": 0.0}, "lowest_empty_state_shares": {"O": 0.48, "Si": 0.28, "Hf": 0.18, "Gd": 0.05, "P": 0.01}, "threshold_shift_V": -0.821, "largest_force_left_eV_per_angstrom": 0.093, "dopants": {"Gd": {"effective_coordination_number": 5.51, "oxygen_bond_angstrom": 2.319, "share_of_its_oxygens_on_Si": 0.17, "share_of_its_oxygens_on_Hf": 0.78}, "P": {"effective_coordination_number": 3.95, "oxygen_bond_angstrom": 1.535, "share_of_its_oxygens_on_Si": 0.38, "share_of_its_oxygens_on_Hf": 0.5}}, "Si_O_Si_bridges": 42, "oxygens_on_one_Si": 12, "O_O_bonds": 0}, "structure_from_the_learned_potentials": {"cell_angstrom": [10.5, 10.5, 30.0], "elements": "O O O O Si O O Si O O O Si O O Si O O Si O O O O O O O O O O Si O Si O Si O O Si O Si O O O O Si O Si O O Si O O Si Si Si O O Si O O O O O Si Si O Si Si O Si Si Si O O O O O O O O O O Hf Hf Hf Hf Hf O Hf O O Hf Hf O O O O O O O O Hf O O O Hf Hf O Hf O O Hf Hf O Hf O O Hf O O O O O O Hf O O Hf Hf Hf O O Hf Hf Hf O Hf O O O O O O O O O O Gd O O O O O O O O O Gd P O O O P O P O Gd Gd P O", "tags": "010000101011000010001100101101100111011101101010101010001111111000110110212121212221211122121222221122121221111222212111122112112111222211111221111111111111111111111111", "positions_angstrom": [[1.927, 1.31, 7.831], [0.679, 9.228, 12.134], [3.949, 4.829, 6.06], [0.362, 1.265, 5.71], [1.901, 1.433, 6.198], [4.692, 8.739, 5.576], [7.918, 9.086, 15.267], [2.369, 4.428, 6.19], [3.281, 3.098, 13.207], [0.579, 6.617, 7.634], [7.993, 6.446, 15.188], [2.43, 6.671, 13.04], [9.398, 4.539, 7.411], [5.057, 4.369, 8.261], [8.849, 8.543, 6.256], [2.846, 0.21, 5.684], [0.822, 1.274, 12.407], [0.757, 1.27, 8.948], [10.086, 7.746, 5.535], [2.122, 8.178, 6.055], [4.138, 3.978, 18.796], [0.904, 4.124, 15.37], [7.41, 8.107, 5.623], [7.438, 3.297, 8.636], [6.443, 4.042, 10.697], [5.612, 6.641, 6.87], [4.588, 8.326, 10.052], [2.934, 0.08, 11.319], [5.364, 5.053, 6.83], [0.984, 6.778, 12.342], [5.074, 4.468, 9.892], [6.166, 9.104, 7.694], [8.04, 3.655, 7.159], [3.308, 5.58, 12.252], [0.33, 5.156, 9.748], [8.536, 7.43, 9.357], [9.86, 1.13, 8.143], [2.935, 4.052, 11.921], [5.032, 1.648, 11.784], [0.745, 2.62, 9.791], [2.357, 2.89, 5.637], [7.126, 7.945, 10.064], [8.765, 7.831, 14.803], [6.804, 4.389, 6.349], [0.204, 3.831, 10.666], [1.598, 4.3, 7.646], [4.952, 9.928, 12.659], [5.981, 8.136, 6.386], [6.187, 10.301, 20.893], [1.528, 5.65, 5.435], [4.516, 0.279, 11.164], [9.491, 1.085, 6.556], [7.854, 4.238, 9.926], [8.904, 10.156, 6.104], [3.611, 9.394, 7.882], [0.962, 7.053, 6.117], [5.146, 6.026, 10.244], [9.664, 7.725, 10.508], [9.196, 7.794, 13.193], [0.817, 0.039, 9.955], [8.181, 5.79, 9.39], [10.31, 7.884, 12.023], [5.738, 7.408, 10.712], [8.875, 8.168, 7.83], [4.966, 9.235, 8.773], [0.256, 5.11, 8.149], [5.728, 7.616, 12.348], [1.883, 5.299, 15.791], [3.306, 9.262, 6.282], [1.302, 0.066, 11.502], [5.172, 0.101, 9.699], [8.444, 2.309, 6.336], [2.573, 6.476, 24.503], [2.442, 9.934, 20.901], [2.569, 1.227, 24.506], [7.837, 2.608, 18.821], [6.07, 8.917, 24.561], [9.48, 4.745, 20.836], [4.318, 1.267, 22.551], [1.851, 8.934, 16.424], [9.571, 5.105, 23.031], [4.321, 2.52, 24.135], [0.822, 7.769, 24.133], [7.381, 5.637, 16.914], [7.82, 7.77, 24.133], [9.645, 10.355, 20.91], [7.96, 9.129, 20.406], [10.358, 2.479, 19.645], [7.82, 1.269, 22.55], [0.821, 2.519, 24.134], [0.987, 4.104, 20.308], [2.571, 8.917, 24.565], [1.428, 0.29, 18.555], [0.822, 3.991, 22.745], [0.817, 1.268, 22.549], [2.571, 3.668, 24.563], [9.569, 6.474, 24.503], [7.818, 6.519, 22.548], [1.653, 3.72, 18.27], [4.389, 9.535, 20.085], [6.069, 6.476, 24.503], [9.571, 3.665, 24.556], [4.344, 1.217, 19.684], [2.573, 10.355, 23.036], [0.871, 0.898, 20.333], [6.07, 1.227, 24.506], [6.07, 5.106, 23.032], [3.031, 0.868, 14.759], [6.227, 7.945, 20.131], [9.371, 6.384, 18.994], [4.174, 2.995, 20.734], [7.82, 9.242, 22.745], [6.071, 10.356, 23.035], [9.571, 8.914, 24.556], [6.071, 3.667, 24.56], [7.613, 3.881, 20.35], [4.318, 6.517, 22.546], [3.568, 7.619, 19.822], [7.392, 5.465, 19.139], [2.226, 2.398, 20.709], [5.782, 4.919, 20.904], [4.32, 3.99, 22.746], [4.32, 7.768, 24.133], [9.25, 4.882, 17.499], [6.175, 2.493, 20.691], [7.821, 2.52, 24.134], [6.336, 1.157, 19.079], [4.542, 1.567, 13.705], [4.321, 9.24, 22.746], [2.75, 4.83, 20.992], [2.237, 0.448, 16.8], [5.246, 6.396, 19.519], [9.572, 10.355, 23.033], [0.824, 9.242, 22.747], [2.571, 5.105, 23.033], [7.82, 3.992, 22.744], [8.183, 7.428, 17.728], [6.176, 1.405, 17.007], [0.812, 5.956, 19.511], [10.265, 7.881, 15.595], [3.319, 2.225, 17.143], [9.571, 1.223, 24.506], [0.82, 6.516, 22.549], [9.404, 7.735, 20.471], [3.325, 8.061, 12.977], [9.833, 2.786, 17.463], [4.968, 9.758, 18.238], [3.21, 4.663, 16.569], [1.276, 3.951, 11.893], [5.663, 6.639, 17.55], [9.085, 3.734, 10.899], [8.317, 2.259, 15.923], [2.4, 6.194, 14.557], [0.217, 8.093, 18.16], [6.447, 3.868, 16.402], [1.356, 7.771, 20.519], [0.779, 7.9, 16.763], [7.665, 10.099, 18.709], [0.682, 1.382, 16.133], [3.744, 3.773, 10.536], [4.8, 8.475, 13.292], [1.361, 6.452, 16.815], [3.088, 3.608, 17.725], [5.146, 8.473, 14.722], [6.619, 8.834, 17.012], [1.282, 2.265, 14.215], [6.818, 2.418, 16.045], [6.132, 2.123, 14.663]]}, "structure_after_r2SCAN": {"cell_angstrom": [10.5, 10.5, 30.0], "elements": "O O O O Si O O Si O O O Si O O Si O O Si O O O O O O O O O O Si O Si O Si O O Si O Si O O O O Si O Si O O Si O O Si Si Si O O Si O O O O O Si Si O Si Si O Si Si Si O O O O O O O O O O Hf Hf Hf Hf Hf O Hf O O Hf Hf O O O O O O O O Hf O O O Hf Hf O Hf O O Hf Hf O Hf O O Hf O O O O O O Hf O O Hf Hf Hf O O Hf Hf Hf O Hf O O O O O O O O O O Gd O O O O O O O O O Gd P O O O P O P O Gd Gd P O", "tags": "010000101011000010001100101101100111011101101010101010001111111000110110212121212221211122121222221122121221111222212111122112112111222211111221111111111111111111111111", "positions_angstrom": [[1.927, 1.31, 7.831], [0.565, 9.339, 12.151], [3.949, 4.829, 6.06], [0.362, 1.265, 5.71], [1.901, 1.433, 6.198], [4.692, 8.739, 5.576], [7.956, 9.294, 15.078], [2.369, 4.428, 6.19], [3.334, 3.391, 13.192], [0.579, 6.617, 7.634], [7.89, 6.646, 15.073], [2.446, 6.845, 12.899], [9.398, 4.539, 7.411], [5.057, 4.369, 8.261], [8.849, 8.543, 6.256], [2.846, 0.21, 5.684], [0.917, 1.387, 12.254], [0.757, 1.27, 8.948], [10.086, 7.746, 5.535], [2.122, 8.178, 6.055], [4.234, 4.095, 18.569], [0.925, 4.301, 15.25], [7.41, 8.107, 5.623], [7.438, 3.297, 8.636], [6.434, 3.892, 10.701], [5.612, 6.641, 6.87], [4.576, 8.196, 9.931], [2.916, -0.061, 11.225], [5.364, 5.053, 6.83], [0.973, 6.908, 12.271], [5.099, 4.424, 9.893], [6.166, 9.104, 7.694], [8.04, 3.655, 7.159], [3.257, 5.783, 12.002], [0.315, 5.168, 9.74], [8.524, 7.431, 9.343], [9.86, 1.13, 8.143], [2.918, 4.223, 11.849], [4.827, 1.752, 11.68], [0.74, 2.642, 9.758], [2.357, 2.89, 5.637], [7.13, 7.974, 10.03], [8.735, 7.98, 14.675], [6.804, 4.389, 6.349], [0.199, 3.837, 10.653], [1.598, 4.3, 7.646], [5.043, 10.006, 12.557], [5.981, 8.136, 6.386], [6.245, 10.446, 20.641], [1.528, 5.65, 5.435], [4.466, 0.301, 11.146], [9.491, 1.085, 6.556], [7.84, 4.215, 9.948], [8.904, 10.156, 6.104], [3.611, 9.394, 7.882], [0.962, 7.053, 6.117], [5.327, 5.949, 10.297], [9.68, 7.76, 10.438], [9.113, 7.831, 13.067], [0.8, 0.02, 9.916], [8.162, 5.779, 9.412], [10.265, 7.962, 11.961], [5.759, 7.4, 10.682], [8.875, 8.168, 7.83], [4.966, 9.235, 8.773], [0.256, 5.11, 8.149], [5.711, 7.653, 12.306], [1.939, 5.463, 15.638], [3.306, 9.262, 6.282], [1.301, 0.079, 11.458], [5.191, 0.06, 9.722], [8.444, 2.309, 6.336], [2.642, 6.595, 24.24], [2.521, 10.114, 20.673], [2.638, 1.346, 24.243], [7.909, 2.736, 18.61], [6.14, 9.035, 24.298], [9.543, 4.876, 20.593], [4.387, 1.385, 22.288], [1.849, 9.099, 16.18], [9.64, 5.224, 22.768], [4.39, 2.639, 23.872], [0.891, 7.887, 23.87], [7.376, 5.77, 16.784], [7.889, 7.888, 23.87], [9.742, 10.453, 20.649], [8.001, 9.251, 20.168], [10.432, 2.636, 19.46], [7.889, 1.388, 22.288], [0.89, 2.637, 23.871], [1.068, 4.264, 20.092], [2.641, 9.036, 24.302], [1.536, 0.424, 18.357], [0.892, 4.109, 22.482], [0.886, 1.387, 22.286], [2.64, 3.787, 24.3], [9.639, 6.592, 24.24], [7.887, 6.638, 22.286], [1.75, 3.859, 18.074], [4.432, 9.688, 19.853], [6.138, 6.594, 24.24], [9.64, 3.783, 24.294], [4.415, 1.372, 19.436], [2.642, 10.474, 22.773], [0.946, 1.065, 20.117], [6.14, 1.346, 24.243], [6.14, 5.224, 22.769], [3.113, 1.009, 14.578], [6.251, 8.096, 19.906], [9.41, 6.487, 18.796], [4.246, 3.124, 20.508], [7.89, 9.361, 22.482], [6.14, 10.474, 22.773], [9.641, 9.032, 24.294], [6.141, 3.786, 24.297], [7.674, 4.003, 20.136], [4.388, 6.636, 22.283], [3.602, 7.794, 19.598], [7.455, 5.576, 18.939], [2.302, 2.547, 20.488], [5.846, 5.05, 20.676], [4.39, 4.109, 22.483], [4.39, 7.886, 23.87], [9.286, 5.045, 17.273], [6.236, 2.634, 20.464], [7.89, 2.639, 23.871], [6.4, 1.305, 18.86], [4.562, 1.848, 13.619], [4.39, 9.359, 22.484], [2.844, 4.971, 20.729], [2.354, 0.56, 16.636], [5.233, 6.547, 19.367], [9.642, 10.474, 22.771], [0.894, 9.36, 22.484], [2.64, 5.224, 22.77], [7.89, 4.11, 22.481], [8.215, 7.558, 17.575], [6.274, 1.522, 16.77], [0.858, 6.095, 19.287], [10.262, 7.983, 15.419], [3.385, 2.386, 16.885], [9.64, 1.342, 24.243], [0.889, 6.635, 22.286], [9.42, 7.851, 20.248], [3.348, 8.223, 12.866], [9.927, 2.948, 17.263], [4.924, 9.91, 17.985], [3.277, 4.824, 16.379], [1.268, 4.03, 11.867], [5.67, 6.74, 17.413], [9.087, 3.722, 10.898], [8.419, 2.386, 15.695], [2.496, 6.302, 14.385], [0.256, 8.266, 17.959], [6.55, 3.982, 16.231], [1.33, 7.996, 20.277], [0.797, 8.064, 16.563], [7.693, 10.235, 18.494], [0.793, 1.484, 15.978], [3.7, 3.831, 10.479], [4.83, 8.586, 13.215], [1.421, 6.64, 16.625], [3.174, 3.75, 17.514], [5.152, 8.59, 14.639], [6.617, 8.944, 16.818], [1.284, 2.42, 14.096], [6.926, 2.55, 15.836], [6.244, 2.321, 14.443]]}, "run_times": ["melt and quench of 2 cells with the learned potential PET-MAD, 64 runs (168 atoms): 2,026 to 5,715 s each on 4 vCPUs (AMD EPYC, Intel Xeon).", "r²SCAN relaxation in VASP, 127 runs (168 atoms): 1,042 to 12,945 s each on 16 vCPUs (AMD EPYC, Intel Xeon).", "HSE06 single point in VASP, 4 runs (168 atoms): 2,112 to 3,821 s each on 16 vCPUs (AMD EPYC)."]}